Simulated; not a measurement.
{"formula": "AgGaS2", "space_group": "I-42d", "property": "relaxed structure and ground state", "method": {"name": "B3LYP", "program": "dft", "in_general": "The crystal is relaxed with density functional theory in a plane-wave PAW code, using B3LYP, a hybrid functional that was fitted to molecules, with a fifth of exact exchange, with spin. DFT starts from a learned potential's guess (PET-MAD or PET-OMat) where that lies near the starting structure, and from the starting structure too where the guess goes far. A few collinear magnetic orders are tried wherever a moment survives, and the relaxation keeps the starting symmetry unless such an order lowers it. All this is at 0 K, for perfectly ordered crystals, without zero-point energy, spin–orbit coupling, a Hubbard U or long-range dispersion forces. Here r²SCAN relaxes each crystal first and searches its magnetic orders. B3LYP then relaxes it again on a coarser k-mesh, and its energy is corrected to the usual mesh by the change that r²SCAN shows between the two. In HSE06, where we tested it, that leaves an error of about 2 meV per atom in an insulator, and up to 20 in a metal. Where both functionals give a crystal no moments and a gap of over 0.15 eV, and r²SCAN shows that the coarser mesh displaces its structure, that is corrected in the same way."}, "structure": {"cell": {"a": 5.863, "c": 10.644}, "sites": [["Ag", "4a", 0, 0, 0], ["Ga", "4b", 0, 0, 0.5], ["S", "8d", 0.2936, 0.25, 0.125]], "relaxed_in": "B3LYP", "starting_structure": "a measured one from the Crystallography Open Database", "before_relaxation": {"space_group": "I-42d", "cell": {"a": 5.743, "c": 10.26}, "sites": [["Ag", "4a", 0, 0, 0], ["Ga", "4b", 0, 0, 0.5], ["S", "8d", 0.28, 0.25, 0.125]]}}, "values": {"volume_Å3_per_atom": 22.87, "density_g_per_cm3": 4.39, "formation_energy_eV_per_atom": -0.67, "band_gap_eV": 2.33, "least_direct_gap_eV": 2.33, "magnetic_order": "none"}, "measured": ["Measured at an unlisted temperature: a = 5.743 Å and c = 10.260 Å (Hahn et al., Zeitschrift für anorganische und allgemeine Chemie, 1953; COD 1509348). The relaxed volume is 8.1% larger. In the measured cell, the relaxed fractional coordinates put every atom within 0.08 Å of its measured place."], "notes_on_the_results": {"notes": ["Relaxed AgGaS₂: space group I-42d, 8 atoms in the primitive cell, 22.87 Å³ per atom, 4.39 g/cm³", "Neighbours: Ag has 4 S at 2.62 Å [AgS₄ tetrahedron, angles 105 to 119°]. Ga has 4 S at 2.32 Å [GaS₄ tetrahedron]. S has 2 Ga at 2.32 Å (117° apart) and 2 Ag at 2.62 Å. The shortest Ag–Ag distance is 3.96 Å, Ag–Ga 3.96 Å and Ga–Ga 3.96 Å.", "Formation energy: −0.670 eV per atom, from fcc Ag (space group Fm-3m), α-Ga (space group Cmce) and orthorhombic S₈ (space group Fddd).", "Magnetism: no moments.", "r²SCAN had relaxed the crystal to 21.52 Å³ per atom.", "Band gap (B3LYP): 2.33 eV, direct, at Γ. On this structure r²SCAN's gap is 1.40 eV, and direct."]}, "run_times": {"this_calculation": ["r²SCAN single point, 4 runs (8 atoms): from 5 s (32 k-points) to 21 s (245 k-points) on 4 vCPUs, summing to 43 s.", "r²SCAN relaxation (8 atoms, 75 k-points, 4 steps): 13 s on 4 vCPUs (Intel Xeon 6975P-C).", "B3LYP relaxation (8 atoms, 32 k-points, 5 steps): 5.1 min on 16 vCPUs (Intel Xeon).", "r²SCAN single point with band energies, 2 runs (8 atoms, 75 k-points): 4 s (bands at 3 k-points) and 14 s (bands at 38 k-points) on 4 vCPUs (Intel Xeon).", "B3LYP single point with band energies (8 atoms, 75 k-points, bands at 2 k-points): 32 s on 16 vCPUs (Intel Xeon).", "Together these used 95 vCPU-minutes."]}}